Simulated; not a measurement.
{"formula": "Ga2AlTe3", "space_group": "C2/m", "property": "infrared spectrum", "method": {"name": "r²SCAN+rVV10, from the harmonic vibrations at Γ and the Born charges, with the response to a field in r²SCAN", "program": "dft", "known_error": "In our tests of r²SCAN on 200 measured infrared and Raman lines of 41 crystals, half of the frequencies were within 1.6% and nine in ten within 7%, soft ones worst, but no intensity was compared with a measurement."}, "notes": ["By symmetry, the optical modes are 12Ag + 6Bg, seen in Raman spectra alone; and 5Au + 10Bu, seen in infrared spectra alone.", "Only a few kinds of bond are examined in naming a mode's motion, so it may also stretch others.", "The lines are at their harmonic, transverse frequencies. Stability away from Γ wasn't calculated. Intensities are areas, averaged over directions and for a mole of the formula as it's written. A relative one has the largest as 100, and is null where symmetry forbids the line. Brackets give the direction of the field that is absorbed. Only the main shares of the kinetic energy are given.", "The values leave out spin–orbit coupling.", "The remaining notes are on the crystal's structure and ground state.", "The gap in r²SCAN+rVV10 is typically 20 to 30% too narrow, by our tests."], "values": {"infrared_active_lines": 15, "strongest_line_cm-1": 262, "its_intensity_km_per_mol": 210, "total_intensity_km_per_mol": 870, "highest_polar_longitudinal_frequency_cm-1": 373, "lines": [{"frequency_cm-1": 42, "symmetry": "Ag", "relative_intensity": null, "raman_active": true, "kinetic_energy": "Te 73%, Ga 21%"}, {"frequency_cm-1": 44, "symmetry": "Bg", "relative_intensity": null, "raman_active": true, "kinetic_energy": "Te 68%, Ga 28%"}, {"frequency_cm-1": 44, "symmetry": "Bu (⊥ b)", "relative_intensity": 0, "raman_active": false, "kinetic_energy": "Te 67%, Ga 29%"}, {"frequency_cm-1": 52, "symmetry": "Au (∥ b)", "relative_intensity": 0, "raman_active": false, "kinetic_energy": "Te 67%, Ga 30%"}, {"frequency_cm-1": 54, "symmetry": "Ag", "relative_intensity": null, "raman_active": true, "kinetic_energy": "Te 80%"}, {"frequency_cm-1": 59, "symmetry": "Bg", "relative_intensity": null, "raman_active": true, "kinetic_energy": "Te 71%, Ga 24%"}, {"frequency_cm-1": 67, "symmetry": "Ag", "relative_intensity": null, "raman_active": true, "kinetic_energy": "Te 67%, Ga 30%"}, {"frequency_cm-1": 67, "symmetry": "Bg", "relative_intensity": null, "raman_active": true, "kinetic_energy": "Te 74%, Ga 20%"}, {"frequency_cm-1": 73, "symmetry": "Au (∥ b)", "relative_intensity": 0, "raman_active": false, "kinetic_energy": "Te 75%, Ga 17%"}, {"frequency_cm-1": 79, "symmetry": "Ag", "relative_intensity": null, "raman_active": true, "kinetic_energy": "Te 70%, Ga 24%"}, {"frequency_cm-1": 89, "symmetry": "Bu (⊥ b)", "relative_intensity": 2, "raman_active": false, "kinetic_energy": "Te 68%, Ga 31%"}, {"frequency_cm-1": 92, "symmetry": "Bu (⊥ b)", "relative_intensity": 0, "raman_active": false, "kinetic_energy": "Te 78%, Ga 19%"}, {"frequency_cm-1": 113, "symmetry": "Ag", "relative_intensity": null, "raman_active": true, "kinetic_energy": "Te 96%"}, {"frequency_cm-1": 114, "symmetry": "Ag", "relative_intensity": null, "raman_active": true, "kinetic_energy": "Te 97%"}, {"frequency_cm-1": 114, "symmetry": "Bu (⊥ b)", "relative_intensity": 3, "raman_active": false, "kinetic_energy": "Te 92%"}, {"frequency_cm-1": 141, "symmetry": "Bu (⊥ b)", "relative_intensity": 49, "raman_active": false, "kinetic_energy": "Te 52%, Ga 48%", "motion": "stretches Ga–Te"}, {"frequency_cm-1": 163, "symmetry": "Ag", "relative_intensity": null, "raman_active": true, "kinetic_energy": "Ga 49%, Te 45%", "motion": "stretches Ga–Te"}, {"frequency_cm-1": 164, "symmetry": "Au (∥ b)", "relative_intensity": 44, "raman_active": false, "kinetic_energy": "Ga 63%, Te 37%", "motion": "stretches Ga–Te"}, {"frequency_cm-1": 165, "symmetry": "Bg", "relative_intensity": null, "raman_active": true, "kinetic_energy": "Ga 63%, Te 37%", "motion": "stretches Ga–Te"}, {"frequency_cm-1": 169, "symmetry": "Bu (⊥ b)", "relative_intensity": 24, "raman_active": false, "kinetic_energy": "Ga 61%, Te 36%", "motion": "stretches Ga–Te"}, {"frequency_cm-1": 169, "symmetry": "Bg", "relative_intensity": null, "raman_active": true, "kinetic_energy": "Ga 65%, Te 35%", "motion": "stretches Ga–Te"}, {"frequency_cm-1": 174, "symmetry": "Au (∥ b)", "relative_intensity": 49, "raman_active": false, "kinetic_energy": "Ga 64%, Te 36%", "motion": "stretches Ga–Te"}, {"frequency_cm-1": 184, "symmetry": "Ag", "relative_intensity": null, "raman_active": true, "kinetic_energy": "Ga 66%, Te 26%", "motion": "stretches Ga–Te"}, {"frequency_cm-1": 201, "symmetry": "Bu (⊥ b)", "relative_intensity": 17, "raman_active": false, "kinetic_energy": "Ga 70%, Te 26%", "motion": "stretches Ga–Te"}, {"frequency_cm-1": 202, "symmetry": "Ag", "relative_intensity": null, "raman_active": true, "kinetic_energy": "Ga 73%, Te 27%", "motion": "stretches Ga–Te"}, {"frequency_cm-1": 209, "symmetry": "Bu (⊥ b)", "relative_intensity": 22, "raman_active": false, "kinetic_energy": "Ga 65%, Te 30%", "motion": "stretches Ga–Te"}, {"frequency_cm-1": 262, "symmetry": "Bg", "relative_intensity": null, "raman_active": true, "kinetic_energy": "Al 84%, Te 16%", "motion": "stretches Al–Te"}, {"frequency_cm-1": 262, "symmetry": "Au (∥ b)", "relative_intensity": 100, "raman_active": false, "kinetic_energy": "Al 84%, Te 16%", "motion": "stretches Al–Te"}, {"frequency_cm-1": 272, "symmetry": "Ag", "relative_intensity": null, "raman_active": true, "kinetic_energy": "Ga 96%"}, {"frequency_cm-1": 322, "symmetry": "Ag", "relative_intensity": null, "raman_active": true, "kinetic_energy": "Al 88%", "motion": "stretches Al–Te"}, {"frequency_cm-1": 327, "symmetry": "Bu (⊥ b)", "relative_intensity": 71, "raman_active": false, "kinetic_energy": "Al 85%", "motion": "stretches Al–Te"}, {"frequency_cm-1": 369, "symmetry": "Bu (⊥ b)", "relative_intensity": 33, "raman_active": false, "kinetic_energy": "Al 82%", "motion": "stretches Al–Te"}, {"frequency_cm-1": 371, "symmetry": "Ag", "relative_intensity": null, "raman_active": true, "kinetic_energy": "Al 74%, Ga 22%"}]}, "structure": {"cell": {"a": 17.788, "b": 4.083, "c": 10.621, "beta": 106.38}, "sites": [["Ga", "4i", 0.0637, 0, 0.081], ["Ga", "4i", 0.2614, 0, 0.6909], ["Al", "4i", 0.3658, 0, 0.5793], ["Te", "4i", 0.0401, 0, 0.3223], ["Te", "4i", 0.3384, 0, 0.3226], ["Te", "4i", 0.345, 0, 0.9446]], "relaxed_in": "r²SCAN+rVV10", "starting_structure": "a calculated one from the Open Quantum Materials Database"}, "ground_state": {"method": "r²SCAN+rVV10", "program": "dft", "energy_above_hull_meV_per_atom": 0, "magnetic_order": "none"}, "notes_on_the_results": {"notes": ["The Born charges, as means over directions and each element's atoms, are 1.62 for Ga, 1.76 for Al and −1.66 for Te. A line's dipole needn't follow from the mean Born charges, since their principal values run from 0.40 to 2.27 for Ga, from 0.78 to 2.39 for Al and from −2.36 to −0.66 for Te."]}, "run_times": {"this_property": ["r²SCAN+rVV10 finite-difference Γ-point phonons with their ground state (12 atoms, 60 k-points): 2.5 min on 16 vCPUs (Intel Xeon).", "r²SCAN DFPT permittivity and Born charges with their ground state (12 atoms, 60 k-points, 160-point k-mesh for the density and further k-points of its own for the field's response): 2.8 min on 16 vCPUs (Intel Xeon).", "Together these used 85 vCPU-minutes."]}}